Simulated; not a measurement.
{"formula": "Li2VPN4", "space_group": "I-4", "property": "refractive index and optical absorption", "method": {"name": "r²SCAN by independent particles, moved to HSE06's gap, without excitons, local fields, phonons or spin–orbit coupling", "program": "dft", "known_error": "In our tests on 54 crystals with direct gaps over 1.2 eV, it missed the refractive index measured below the gap by 3% on average, while Abbe numbers were about a quarter too high, and absorption near the edge was often only half the measured."}, "notes": ["The onsets share the error of HSE06's gap. In our tests on 150 semiconductors to which it gave 1 to 4 eV, HSE06 missed the measured gap by 0.3 eV on average, and was up to about 1 eV too narrow in ionic ones.", "Coordinates of k are in the reciprocal axes of the conventional cell.", "The remaining notes are on the crystal's structure and ground state.", "The gap in r²SCAN is typically 20 to 30% too narrow, by our tests."], "structure": {"cell": {"a": 4.576, "c": 7.958}, "sites": [["Li", "2a", 0, 0, 0], ["Li", "2c", 0, 0.5, 0.25], ["V", "2b", 0, 0, 0.5], ["P", "2d", 0, 0.5, 0.75], ["N", "8g", 0.1776, 0.2669, 0.6305]], "relaxed_in": "r²SCAN", "starting_structure": "a calculated one from the Alexandria database"}, "values": {"refractive_index_at_long_wavelengths": 2.4, "electronic_permittivity": 5.74, "refractive_index_at_589_nm": 2.53, "refractive_index_at_589_nm_by_polarisation": {"across c": 2.5, "along c": 2.58}, "birefringence_at_long_wavelengths": 0.08, "birefringence_at_589_nm": 0.085, "abbe_number": 14, "onset_of_direct_absorption_at_1_per_μm_eV": 3.32, "onset_above_band_gap_eV": 0.39, "onset_of_direct_absorption_at_10_per_μm_eV": 3.78, "direct_absorption_at_589_nm_per_μm": 0, "efficiency_of_an_ideal_solar_cell_0.5_μm_thick_by_direct_absorption_percent": 1.9}, "ground_state": {"method": "r²SCAN", "program": "dft", "energy_above_hull_meV_per_atom": 40, "magnetic_order": "none"}, "notes_on_the_results": {"notes": ["Every transition is moved up by 1.04 eV, which makes the least direct gap 3.24 eV, as in HSE06. The band gap in HSE06 is 2.94 eV, and without phonons nothing is absorbed between the two.", "The transition across r²SCAN's least direct gap, at a point near k = (0.05, 0.09, 1), is weak: its Kane energy 2|p|²/m is 0.04 eV, as a mean over polarisations. No transition at that point up to 3.0 eV higher has a mean Kane energy of 1 eV.", "The polarisations' onsets lie close together: their spread, from where one reaches 1 per μm to where all do, is 0.05 eV.", "Up to 10 eV, the mean ε₂, smoothed by 0.1 eV, has peaks of 8.6 at 4.9 eV, 10 at 5.8 eV and 8.0 at 6.5 eV.", "Sunlight (AM1.5G) offers 2.2 mA/cm² above the band gap of 2.94 eV, of which a film 500 nm thick on a mirror, with no reflection at its front, absorbs 0.8 by direct transitions. With only the radiative loss of a perfect absorber with that gap, a film's efficiency would be 1.9%. With so indirect a gap a real film also absorbs with a phonon's help, as silicon does, and could be far more efficient."]}, "run_times": {"this_property": ["HSE06 single point with band energies (8 atoms, 5×5×5 k-mesh, bands at 5 k-points): 17 s on 16 vCPUs (Intel Xeon).", "r²SCAN single point with independent-particle optics (8 atoms, 6×6×6 k-mesh, 48 bands, k·p interpolation between the k-points): 36 s on 4 vCPUs (Intel Xeon).", "r²SCAN single point with independent-particle optics (8 atoms, 6×6×6 k-mesh, 1 k-point for the optics, 17 empty bands): 16 s on 4 vCPUs (Intel Xeon).", "Together these used 8.0 vCPU-minutes."]}}